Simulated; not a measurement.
{"formula": "NiSb3", "space_group": "Im-3", "property": "relaxed structure and formation energy", "method": {"name": "r²SCAN", "program": "dft", "known_error": "On compounds other than oxides and halides in our tests, it missed measured formation enthalpies by 0.06 eV per atom and volumes by 1.6% on average. Its competing phases and elements may have used one too. Put on one zero, their energies agreed within 0.13 meV per atom in nine of ten, but about one magnetic run in fifty ended in another state."}, "notes": ["A learned potential took the relaxation's first steps, and DFT finished it. No distortion of lower symmetry was looked for, except any that an order of spins or orbitals brings, so the crystal may be unstable against one.", "The values with spin–orbit coupling rest on a further run, with no atom moved. All the others leave it out.", "The hull is built from a list of measured and predicted phases of these elements, in the same method. Most of those were relaxed by a learned potential and then loosely by DFT, which in a few left the potential's cell as it was.", "In our tests the cohesive energies of 22 transition metals missed by 0.4 eV per atom on average, and a compound carries its elements' errors in proportion.", "The states at the Fermi level are averaged over about 0.1 eV.", "The formation energy is relative to ferromagnetic fcc Ni and rhombohedral Sb."], "values": {"formation_energy_eV_per_atom": -0.13, "energy_above_hull_meV_per_atom": 15, "cohesive_energy_eV_per_atom": 3.2, "band_gap_eV": 0.0, "states_at_fermi_level_per_eV_per_atom": 0.63, "unenhanced_sommerfeld_coefficient_mJ_per_K2_per_mol_of_atoms": 1.47, "density_g_per_cm3": 7.26, "volume_Å3_per_atom": 24.23, "magnetic_order": "none", "formation_energy_with_spin_orbit_eV_per_atom": -0.126, "band_gap_with_spin_orbit_eV": 0.0, "states_at_fermi_level_with_spin_orbit_per_eV_per_atom": 0.64, "dimensions_of_bonding": 3, "is_polar": false, "nearest_neighbours_Å": {"Ni–Sb": 2.57}, "neighbours": {"Ni": "6 Sb at 2.57 Å [octahedron, angles 85 to 95°]", "Sb": "2 Ni at 2.57 Å (126° apart) and 2 Sb at 2.91 and 2.99 Å"}, "lowest_mixture_of_other_formulas": [{"formula": "NiSb2", "space_group": "Pnnm", "share_of_atoms": 0.75, "formation_energy_eV_per_atom": -0.193, "structure_is_from": "the Materials Project"}, {"formula": "Sb", "share_of_atoms": 0.25}], "energy_above_that_mixture_meV_per_atom": 15}, "structure": {"cell": {"a": 9.187}, "sites": [["Ni", "8c", 0.25, 0.25, 0.25], ["Sb", "24g", 0, 0.1585, 0.3373]], "relaxed_in": "r²SCAN", "before_relaxation": {"source": "a calculated one from the Materials Project", "space_group": "Im-3", "cell": {"a": 9.185}, "sites": [["Ni", "8c", 0.25, 0.25, 0.25], ["Sb", "24g", 0, 0.1587, 0.3369]]}}, "notes_on_the_results": {"notes": ["Learned potentials relaxed some other structures of this formula and put them higher, and DFT didn't calculate them. The nearest is in space group Pnma, and is estimated to lie about 95 meV per atom higher.", "The relaxed crystal is itself among the listed phases, one from the Materials Project, and the Materials Project or the COD lists a sample in its space group.", "No lower state came from starting with parallel or opposed spins."]}, "run_times": {"relaxation_and_ground_state": ["r²SCAN single point, 7 runs (16 atoms): from 14 s (108 k-points, light settings) to 36 s (256 k-points) on 4 vCPUs, summing to 2.6 min.", "r²SCAN single point, 3 runs (spin-polarised, light settings): from 11 s to 23 s (both of those: 32 atoms, 54 k-points) on 16 vCPUs (AMD EPYC), summing to 49 s.", "r²SCAN relaxation (16 atoms, 5×5×5 k-mesh, 5 steps): 9 s on 16 vCPUs (AMD EPYC).", "r²SCAN single point with band energies (16 atoms, 5×5×5 k-mesh, bands at 43 k-points): 11 s on 16 vCPUs (AMD EPYC).", "r²SCAN single point with density of states (16 atoms, 4×4×4 k-mesh, 8×8×8 k-mesh for the density of states): 9 s on 16 vCPUs (AMD EPYC).", "r²SCAN+SOC single point with density of states (16 atoms, 4×4×4 k-mesh, 8×8×8 k-mesh for the density of states): 21 s on 16 vCPUs (AMD EPYC).", "Together these used 37 vCPU-minutes."]}}